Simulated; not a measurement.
{"formula": "AgIn2AsSe2", "space_group": "I-4m2", "property": "Raman spectrum", "method": {"name": "harmonic modes at Γ, from force constants by displacements in r²SCAN+rVV10, and Born charges and Raman tensors by perturbation theory in r²SCAN, with Placzek's formula for a powder's areas at 532 nm and 300 K, off resonance", "program": "The DFT code, with our own scripts for the modes, their symmetries and their areas", "known_error": "In our tests on 40 insulators, half of 110 measured Raman lines were met within 1.4%, and nine in ten within 7%."}, "notes": ["Strongest means of largest area. Widths aren't calculated, and a narrow line may stand taller.", "Only a few kinds of bond are examined in naming a mode's motion, so it may also stretch others.", "The k-points can move a metal's low modes far: in our tests a denser mesh raised one by half in one metal, and made a large imaginary one real in another.", "The remaining notes are on the crystal's structure and ground state.", "r²SCAN+rVV10 puts Cu's and Ag's filled d levels too high, so such a compound's gap is typically 0.6 to 1.1 eV too narrow, and can close."], "caution": "Some of these results are doubtful; see the notes after them.", "structure": {"cell": {"a": 4.247, "c": 18.492}, "sites": [["Ag", "2a", 0, 0, 0], ["In", "4e", 0, 0, 0.3327], ["As", "2c", 0, 0.5, 0.25], ["Se", "4f", 0, 0.5, 0.5841]], "relaxed_in": "r²SCAN+rVV10", "starting_structure": "a calculated one, made by putting other elements into a structure from the Materials Project or the Crystallography Open Database and relaxing it with the learned potential PET-OMat"}, "values": {"lines_allowed_by_symmetry": 10, "strongest_line_cm-1": null, "strongest_line_percent_of_area": null, "strongest_line_efficiency_1e-9_per_cm_per_sr": null, "total_efficiency_1e-9_per_cm_per_sr": null, "lines": [{"frequency_cm-1": 27, "symmetry": "E", "area_percent_of_strongest": null, "kinetic_energy_and_motion": "Ag 51%, Se 23%, In 20%"}, {"frequency_cm-1": 47, "symmetry": "E", "area_percent_of_strongest": null, "kinetic_energy_and_motion": "In 69%, Se 17%"}, {"frequency_cm-1": 101, "symmetry": "B2", "area_percent_of_strongest": null, "kinetic_energy_and_motion": "Ag 77%"}, {"frequency_cm-1": 116, "symmetry": "A1", "area_percent_of_strongest": null, "kinetic_energy_and_motion": "In 52%, Se 48%"}, {"frequency_cm-1": 146, "symmetry": "E", "area_percent_of_strongest": null, "kinetic_energy_and_motion": "Se 68%, Ag 30%"}, {"frequency_cm-1": 178, "symmetry": "B2", "area_percent_of_strongest": null, "kinetic_energy_and_motion": "Se 69%, As 16%"}, {"frequency_cm-1": 191, "symmetry": "E", "area_percent_of_strongest": null, "kinetic_energy_and_motion": "Se 63%, In 36%; stretches In–Se"}, {"frequency_cm-1": 214, "symmetry": "A1", "area_percent_of_strongest": null, "kinetic_energy_and_motion": "Se 52%, In 48%; stretches In–Se"}, {"frequency_cm-1": 221, "symmetry": "E", "area_percent_of_strongest": null, "kinetic_energy_and_motion": "As 66%, In 32%; stretches In–As"}, {"frequency_cm-1": 223, "symmetry": "B2", "area_percent_of_strongest": null, "kinetic_energy_and_motion": "As 61%, In 36%; stretches In–As"}], "optical_modes_by_where_symmetry_allows_them": {"Raman": "2A1", "Raman and infrared": "3B2 + 5E"}, "mean_electronic_permittivity": null}, "ground_state": {"method": "r²SCAN+rVV10", "program": "dft", "energy_above_hull_meV_per_atom": 15, "magnetic_order": "none"}, "notes_on_the_results": {"notes": ["Those differ slightly, which adds to the error of any difference between the runs, and can by itself fail a check.", "In r²SCAN+rVV10 the crystal has almost no gap, so any laser would be in resonance.", "In r²SCAN+rVV10 the gap is only 0.05 eV, under our limit of 0.1 eV, below which the response to a field may not be converged.", "In r²SCAN+rVV10 the least direct gap is only 0.05 eV, under our limit of 0.7 eV, below which a response of third order depends strongly on the gap, and may not be converged. So the lines' areas, the permittivity and any longitudinal frequency are unsettled, and nothing that rests on them counts as a value.", "Its lines under 50 cm⁻¹ aren't counted among the strongest, in the shares or in the efficiencies. They lie close to the laser's own line, and their areas go nearly as the inverse square of an unsure frequency. As calculated, and in percent of the strongest line above 50 cm⁻¹, those areas are 13 at 27 and under 1 at 47 cm⁻¹.", "By the unsettled areas, the line of largest area above 50 cm⁻¹, at 116 cm⁻¹ and of symmetry A1, has an efficiency of 539139 × 10⁻⁹ per cm and steradian, and 75% of the area of all the transverse lines above 50 cm⁻¹. Together, they have 718116 × 10⁻⁹ per cm and steradian.", "In the vibration at 116 cm⁻¹, with the largest move of an atom taken as 0.1 Å, the first-order changes of length include +0.05 Å for In–As (2.62 Å long) and −0.06 Å for Ag–Se (2.63 Å long).", "With a least direct gap of only 0.05 eV in r²SCAN+rVV10, the Raman strengths are rough, and in our test a gap of 1.2 eV gave ZnO the wrong strongest line. They grow fast as a gap narrows, so any error in the gap shows in them, and a laser of 2.33 eV that is near the real gap, or above it, gives other strengths, by resonance.", "Polar modes are given at their transverse frequencies, with only the Raman area that is scattered within about 15 cm⁻¹ of those. Their longitudinal and oblique waves scatter at other frequencies, up to 235 cm⁻¹, and are left out of the lines, the total and the shares.", "A separate calculation of its harmonic spectrum, by frozen waves, found no imaginary mode at its own wavevectors."]}, "run_times": {"this_property": ["r²SCAN+rVV10 finite-difference Γ-point phonons with their ground state (6 atoms, 512 k-points): 5.4 min on 16 vCPUs (Intel Xeon).", "r²SCAN+rVV10 finite-difference Γ-point phonons with their ground state (6 atoms, 243 k-points): 45 s on 16 vCPUs (AMD EPYC).", "r²SCAN DFPT permittivity and Born charges with their ground state (6 atoms, 243 k-points, 1,125-point k-mesh for the density and further k-points of its own for the field's response): 3.7 min on 4 vCPUs (Intel Xeon Platinum 8488C).", "r²SCAN DFPT Raman tensors and χ⁽²⁾ with their ground state (6 atoms, 64 k-points, 512-point k-mesh for the density and further k-points of its own for the field's response): 9.4 min on 16 vCPUs (AMD EPYC).", "Together these used 4.4 vCPU-hours."]}}